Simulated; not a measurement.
{"formula": "Ni5InSe8", "space_group": "F-43m", "property": "electric field gradients and quadrupole couplings", "method": {"name": "r²SCAN", "program": "our DFT code", "known_error": "In our tests on 74 crystals, none a known magnet or with a U, 83 quadrupole couplings lay typically 10% from the measured ones, but small ones can be far off, and in four salts with nearly degenerate d orbitals Fe's Mössbauer splittings were mostly 1.6 to 3 times too large."}, "notes": ["The gradients are for atoms at rest. Vzz is the tensor's principal value of largest size. A coupling is the size of eQVzz/h, for the isotope's tabulated quadrupole moment Q (Stone, IAEA, INDC(NDS)-0833, 2021). A site's number counts its element's sites in the structure's order.", "Spin–orbit coupling is left out, which can move the gradients at and beside In. In our tests it moved some heavy elements' by next to nothing, and Bi's in Bi₂Se₃ by over half.", "The gradients are those of the magnetic state, whose order, uneven filling of the orbitals or slight distortion can give a site a gradient or an asymmetry that the structure's symmetry forbids. Where it makes a site's atoms differ, the largest is given. An NQR line leaves out the hyperfine field of that order, which would split it.", "The remaining notes are on the crystal's structure and ground state.", "Without a U, r²SCAN can turn an insulating sulfide or selenide with moments into a metal, as r²SCAN did GaV₄S₈ in our tests, though most such metals had no gap in HSE06 either.", "r²SCAN can give a metal moments that are too large, or that the real one lacks, and can choose the wrong order."], "caution": "Some of these results are doubtful; see the notes after them.", "structure": {"cell": {"a": 10.333}, "sites": [["Ni", "4a", 0, 0, 0], ["Ni", "16e", 0.6276, 0.6276, 0.6276], ["In", "4c", 0.25, 0.25, 0.25], ["Se", "16e", 0.3916, 0.3916, 0.3916], ["Se", "16e", 0.8664, 0.8664, 0.8664]], "relaxed_in": "r²SCAN", "starting_structure": "a calculated one from the Alexandria database"}, "values": {"sites": {"Ni1": {"Vzz_1e21_V_per_m2": 0.0}, "Ni2": {"Vzz_1e21_V_per_m2": -1.36, "asymmetry": 0.0, "Vzz_axis": "along ⟨111⟩", "isotope": "61Ni", "quadrupole_coupling_size_MHz": 5.33, "highest_NQR_line_MHz": 2.66}, "In": {"Vzz_1e21_V_per_m2": 0.0}, "Se1": {"Vzz_1e21_V_per_m2": 7.34, "asymmetry": 0.0}, "Se2": {"Vzz_1e21_V_per_m2": 2.9, "asymmetry": 0.0}}}, "ground_state": {"method": "r²SCAN", "program": "our DFT code", "energy_above_hull_meV_per_atom": 58, "magnetic_order": "ferrimagnetic"}, "notes_on_the_results": {"notes": ["By Löwdin's projections, Ni2's d orbitals hold 8.61 electrons, and dxy + dx²−y² − (dxz + dyz)/2 − dz² is −0.01, with z along the axis of Vzz. These counts move charge from anions to cations, so they compare only between sites with like neighbours, and to about 0.03 electron. A positive imbalance makes Vzz more positive, but uneven p orbitals, which aren't counted, often outweigh it.", "The gradient at Ni2 is less sure than the known error says. In our repeats of gradients over 0.3 × 10²¹ V/m² that passed our other checks, our DFT code's and VASP's sizes differed by over a quarter at 17 of 48 sites of Ni and 12 of 44 of Ir, against 4% of all others.", "At Se1 and Se2, a coarser mesh of k-points may change the gradient by up to a quarter, or by 0.04 × 10²¹ V/m² where it is small."]}, "run_times": {"this_property": ["Our DFT code, r²SCAN single point with electric field gradients (14 atoms, 9×9×9 k-mesh, spin-polarised): 72 s on 16 vCPUs (Intel Xeon).", "Our DFT code, r²SCAN single point with electric field gradients (14 atoms, 7×7×7 k-mesh, spin-polarised): 2.8 min on 4 vCPUs (Intel Xeon).", "Our DFT code, r²SCAN single point (14 atoms, 7×7×7 k-mesh, spin-polarised): 3.5 min on 4 vCPUs (Intel Xeon).", "Together these used 44 vCPU-minutes."]}}